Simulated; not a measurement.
{"material": "monolayer arsenene on PdBi₂", "family": "contacts to monolayer semiconductors", "design": {"channel": "arsenene", "contact": "PdBi2", "face": null}, "system": "monolayer arsenene on PdBi₂", "channel": "arsenene", "contact": "PdBi₂", "contact_structure": "β", "contact_face": "(001)", "method": "One unstrained sheet on a slab of the contact, relaxed in r²SCAN+rVV10 by our DFT code, with 0.1 eV of Gaussian smearing, from a structure that the learned potential PET-MAD had chosen and relaxed. The free sheet's HSE06 band edges, with spin–orbit shifts from r²SCAN in VASP, are placed by the electrostatic potential at the sheet's innermost atoms. The values are the cells' weighted mean.", "check_against_measurements": {"summary": "Against published spectra of 18 monolayers on clean conductors (such as those of Bruix et al.), hole barriers were 0.20 eV off (root mean square, and 0.64 at worst), and the change from one channel to another 0.13 eV off, while three monolayer transistors' electron barriers (Xing et al. and Liu et al.) were 0.16 to 0.63 eV under the calculated ones. The change from one contact to another is much less sure: in those spectra it was 0.23 eV off, no better than predicting no change (0.20), and in devices, mostly of thicker flakes that were calculated as one sheet, it was 0.34 eV off against 0.42, a gain that rests on one laboratory's series, with only 5 of 14 large calculated changes measured at half their size or more. One more measured contact gave no result, as its relaxation didn't settle. A later comparison, with one spectrum each of MoSSe, WSSe, PtTe₂, phosphorene, arsenene and PbI₂ (such as that of Sakano et al.), was worse: their hole barriers were 0.38 eV off (0.73 for phosphorene), and a change of channel 0.41 eV, against 0.73 for predicting none. Beyond those, only the dichalcogenides of Mo and W, PtSe₂, InSe and GaSe were compared. The other properties, the metallic compounds and most of the other contacts weren't.", "properties": {"electron barrier": {"bar": "missed, with an error of 0.23 eV in a change of contact in spectra, against 0.20 for predicting no change, though it met the bar in devices and, over all the spectra, for a change of channel", "least_change_taken_as_resolved": "0.45 eV"}, "hole barrier": {"bar": "missed, with an error of 0.23 eV in a change of contact in spectra, against 0.20 for predicting no change, though it met the bar in devices and, over all the spectra, for a change of channel", "least_change_taken_as_resolved": "0.45 eV"}}, "failed": {"a barrier's change between two contacts, against spectra": "an error in a change of 0.23 eV, against a bar of 0.40 and 0.20 for predicting no change, though it beat that against devices"}}, "limits": "This is an ideal, clean and static contact to an undoped sheet, unlike a metal that is evaporated straight onto one. The free sheet's edges are moved rigidly, which leaves out the contact's screening of the gap and the mixing of their states. Barriers read from transistors can be far lower. Only pure Fe, Co and Ni have spin, and no charge density wave is looked for, though a contact's free top layer can relax into one. The sheet can shift one thin slab's work function by up to about 0.3 eV.", "definitions": "The electron barrier is the sheet's conduction edge less the Fermi level, and the hole barrier the Fermi level less its valence edge. The spacing is between the two facing planes of atoms. The work of separation parts the two without letting either relax.", "free_sheet": {"structure": "buckled honeycomb", "lattice_A": [3.559, 3.559], "ionisation_energy_eV": 5.683, "electron_affinity_eV": 3.578}, "values": {"electron_barrier_eV": 0.517, "hole_barrier_eV": 1.588, "work_function_of_slab_underside_eV": 3.834, "vacuum_level_change_on_adding_sheet_eV": 0.283, "rigid_work_of_separation_J_per_m2": 0.31, "spacing_between_outer_planes_A": 3.442}, "cells": [{"contact_thickness": "2 layers", "contact_strains": [0.0032, -0.0346], "area_A2": 164.58, "weight": 0.513, "values": {"electron_barrier_eV": 0.563, "hole_barrier_eV": 1.542, "work_function_of_slab_underside_eV": 3.834, "vacuum_level_change_on_adding_sheet_eV": 0.334, "rigid_work_of_separation_J_per_m2": 0.294, "spacing_between_outer_planes_A": 3.541}, "largest_force_eV_per_A": 0.035, "structure_from_learned_potential": {"cell_A": [[-10.678, 0.0, 0.0], [5.339, -15.413, 0.0], [0.0, 0.0, 29.317]], "symbols": ["As", "As", "As", "As", "As", "As", "As", "As", "As", "As", "As", "As", "As", "As", "As", "As", "As", "As", "As", "As", "As", "As", "As", "As", "As", "As", "As", "As", "As", "As", "Bi", "Bi", "Bi", "Bi", "Bi", "Bi", "Bi", "Bi", "Bi", "Bi", "Bi", "Bi", "Bi", "Bi", "Bi", "Pd", "Pd", "Pd", "Pd", "Pd", "Pd", "Pd", "Pd", "Pd", "Pd", "Pd", "Pd", "Pd", "Pd", "Pd", "Bi", "Bi", "Bi", "Bi", "Bi", "Bi", "Bi", "Bi", "Bi", "Bi", "Bi", "Bi", "Bi", "Bi", "Bi", "Bi", "Bi", "Bi", "Bi", "Bi", "Bi", "Bi", "Bi", "Bi", "Bi", "Bi", "Bi", "Bi", "Bi", "Bi", "Pd", "Pd", "Pd", "Pd", "Pd", "Pd", "Pd", "Pd", "Pd", "Pd", "Pd", "Pd", "Pd", "Pd", "Pd", "Bi", "Bi", "Bi", "Bi", "Bi", "Bi", "Bi", "Bi", "Bi", "Bi", "Bi", "Bi", "Bi", "Bi", "Bi"], "positions_A": [[-4.293, -26.668, 20.875], [-2.52, -25.683, 22.288], [-6.096, -23.625, 20.933], [-4.311, -22.559, 22.265], [-7.903, -20.58, 20.843], [-6.099, -19.478, 22.125], [-9.657, -17.477, 20.737], [-7.866, -16.421, 22.08], [-0.728, -26.659, 20.883], [1.041, -25.689, 22.316], [-2.523, -23.62, 20.927], [-0.764, -22.575, 22.317], [-4.336, -20.569, 20.782], [-2.575, -19.479, 22.14], [-6.11, -17.461, 20.681], [-4.328, -16.422, 22.056], [-7.861, -14.343, 20.732], [-6.081, -13.366, 22.151], [2.837, -26.667, 20.908], [4.616, -25.679, 22.306], [1.034, -23.618, 20.965], [2.816, -22.57, 22.317], [-0.763, -20.565, 20.863], [1.017, -19.481, 22.194], [-2.532, -17.449, 20.71], [-0.756, -16.43, 22.104], [-4.29, -14.324, 20.736], [-2.515, -13.373, 22.177], [-0.725, -14.349, 20.766], [1.055, -13.36, 22.169], [-6.4, -2.06, 17.392], [-3.202, -1.011, 17.402], [-0.003, 0.005, 17.412], [-5.318, -5.143, 17.346], [-2.12, -4.106, 17.419], [1.052, -3.083, 17.386], [-4.269, -8.219, 17.328], [-1.045, -7.194, 17.398], [2.124, -6.169, 17.379], [-3.223, -11.29, 17.351], [0.018, -10.263, 17.378], [3.186, -9.24, 17.395], [-2.137, -14.368, 17.394], [1.078, -13.335, 17.362], [4.253, -12.314, 17.403], [-7.467, -4.118, 15.598], [-4.222, -3.052, 15.619], [-1.08, -2.052, 15.627], [-6.437, -7.219, 15.571], [-3.121, -6.145, 15.592], [0.005, -5.151, 15.598], [-5.397, -10.29, 15.57], [-2.088, -9.232, 15.57], [1.085, -8.231, 15.56], [-4.304, -13.378, 15.618], [-1.071, -12.31, 15.586], [2.153, -11.281, 15.564], [-8.513, -1.036, 15.632], [-5.352, 0.009, 15.62], [3.225, -14.385, 15.618], [-6.391, -2.049, 13.798], [-3.201, -1.008, 13.787], [-0.003, -0.01, 13.794], [-5.307, -5.126, 13.816], [-2.11, -4.084, 13.776], [1.075, -3.072, 13.797], [-4.261, -8.213, 13.808], [-1.039, -7.176, 13.757], [2.145, -6.154, 13.768], [-3.231, -11.305, 13.803], [-0.004, -10.271, 13.756], [3.192, -9.248, 13.738], [-2.155, -14.386, 13.799], [1.054, -13.354, 13.789], [4.249, -12.345, 13.763], [0.0, -15.413, 10.578], [3.204, -14.385, 10.578], [-4.271, -13.358, 10.578], [-4.271, -3.082, 10.578], [-1.068, -2.055, 10.578], [-8.543, -1.028, 10.578], [-3.204, -6.165, 10.578], [0.0, -5.138, 10.578], [-7.475, -4.11, 10.578], [-2.136, -9.248, 10.578], [1.068, -8.22, 10.578], [-6.407, -7.193, 10.578], [-1.068, -12.33, 10.578], [2.136, -11.303, 10.578], [-5.339, -10.275, 10.578], [-6.407, -2.055, 8.774], [-3.204, -1.028, 8.774], [0.0, 0.0, 8.774], [-5.339, -5.138, 8.774], [-2.136, -4.11, 8.774], [1.068, -3.082, 8.774], [-4.271, -8.22, 8.774], [-1.068, -7.193, 8.774], [2.136, -6.165, 8.774], [-3.204, -11.303, 8.774], [0.0, -10.275, 8.774], [3.204, -9.248, 8.774], [-2.136, -14.385, 8.774], [1.068, -13.358, 8.774], [4.271, -12.33, 8.774], [0.0, -15.413, 7.0], [3.204, -14.385, 7.0], [-4.271, -13.358, 7.0], [-4.271, -3.082, 7.0], [-1.068, -2.055, 7.0], [-8.543, -1.028, 7.0], [-3.204, -6.165, 7.0], [0.0, -5.138, 7.0], [-7.475, -4.11, 7.0], [-2.136, -9.248, 7.0], [1.068, -8.22, 7.0], [-6.407, -7.193, 7.0], [-1.068, -12.33, 7.0], [2.136, -11.303, 7.0], [-5.339, -10.275, 7.0]]}, "structure_after_dft": {"cell_A": [[-10.678, 0.0, 0.0], [5.339, -15.413, 0.0], [0.0, 0.0, 29.317]], "symbols": ["As", "As", "As", "As", "As", "As", "As", "As", "As", "As", "As", "As", "As", "As", "As", "As", "As", "As", "As", "As", "As", "As", "As", "As", "As", "As", "As", "As", "As", "As", "Bi", "Bi", "Bi", "Bi", "Bi", "Bi", "Bi", "Bi", "Bi", "Bi", "Bi", "Bi", "Bi", "Bi", "Bi", "Pd", "Pd", "Pd", "Pd", "Pd", "Pd", "Pd", "Pd", "Pd", "Pd", "Pd", "Pd", "Pd", "Pd", "Pd", "Bi", "Bi", "Bi", "Bi", "Bi", "Bi", "Bi", "Bi", "Bi", "Bi", "Bi", "Bi", "Bi", "Bi", "Bi", "Bi", "Bi", "Bi", "Bi", "Bi", "Bi", "Bi", "Bi", "Bi", "Bi", "Bi", "Bi", "Bi", "Bi", "Bi", "Pd", "Pd", "Pd", "Pd", "Pd", "Pd", "Pd", "Pd", "Pd", "Pd", "Pd", "Pd", "Pd", "Pd", "Pd", "Bi", "Bi", "Bi", "Bi", "Bi", "Bi", "Bi", "Bi", "Bi", "Bi", "Bi", "Bi", "Bi", "Bi", "Bi"], "positions_A": [[-4.295, -26.659, 20.907], [-2.52, -25.686, 22.322], [-6.095, -23.628, 21.017], [-4.317, -22.551, 22.343], [-7.9, -20.599, 20.893], [-6.114, -19.457, 22.157], [-9.673, -17.498, 20.736], [-7.875, -16.416, 22.041], [-0.72, -26.634, 20.913], [1.04, -25.702, 22.376], [-2.526, -23.6, 20.999], [-0.767, -22.566, 22.386], [-4.332, -20.57, 20.859], [-2.572, -19.463, 22.193], [-6.111, -17.473, 20.67], [-4.346, -16.413, 22.047], [-7.859, -14.334, 20.703], [-6.089, -13.365, 22.138], [2.832, -26.66, 20.961], [4.624, -25.699, 22.361], [1.035, -23.616, 21.054], [2.82, -22.566, 22.392], [-0.766, -20.575, 20.921], [1.02, -19.477, 22.222], [-2.54, -17.466, 20.731], [-0.76, -16.43, 22.1], [-4.284, -14.315, 20.739], [-2.515, -13.384, 22.196], [-0.738, -14.349, 20.768], [1.06, -13.377, 22.156], [-6.386, -2.056, 17.294], [-3.177, -1.007, 17.325], [-0.01, -0.006, 17.332], [-5.321, -5.134, 17.283], [-2.111, -4.093, 17.334], [1.056, -3.08, 17.326], [-4.27, -8.22, 17.293], [-1.05, -7.181, 17.339], [2.134, -6.174, 17.33], [-3.222, -11.299, 17.296], [0.002, -10.265, 17.332], [3.192, -9.258, 17.33], [-2.149, -14.378, 17.303], [1.082, -13.348, 17.315], [4.259, -12.334, 17.325], [-7.506, -4.114, 15.501], [-4.216, -3.049, 15.505], [-1.061, -2.052, 15.504], [-6.447, -7.205, 15.496], [-3.147, -6.145, 15.513], [0.034, -5.146, 15.506], [-5.397, -10.286, 15.494], [-2.099, -9.23, 15.501], [1.077, -8.227, 15.501], [-4.31, -13.376, 15.503], [-1.041, -12.318, 15.501], [2.106, -11.291, 15.496], [-8.527, -1.041, 15.505], [-5.328, 0.017, 15.51], [3.211, -14.38, 15.501], [-6.39, -2.051, 13.717], [-3.183, -1.014, 13.685], [0.002, -0.01, 13.683], [-5.319, -5.129, 13.739], [-2.106, -4.097, 13.69], [1.07, -3.082, 13.692], [-4.267, -8.214, 13.735], [-1.048, -7.179, 13.697], [2.14, -6.171, 13.688], [-3.22, -11.3, 13.732], [-0.002, -10.266, 13.688], [3.193, -9.257, 13.682], [-2.142, -14.381, 13.717], [1.073, -13.354, 13.693], [4.254, -12.342, 13.684], [0.0, -15.413, 10.654], [3.204, -14.385, 10.654], [-4.271, -13.358, 10.654], [-4.271, -3.082, 10.654], [-1.068, -2.055, 10.654], [-8.543, -1.028, 10.654], [-3.204, -6.165, 10.654], [0.0, -5.138, 10.654], [-7.475, -4.11, 10.654], [-2.136, -9.248, 10.654], [1.068, -8.22, 10.654], [-6.407, -7.193, 10.654], [-1.068, -12.33, 10.654], [2.136, -11.303, 10.654], [-5.339, -10.275, 10.654], [-6.407, -2.055, 8.845], [-3.204, -1.028, 8.845], [0.0, 0.0, 8.845], [-5.339, -5.138, 8.845], [-2.136, -4.11, 8.845], [1.068, -3.082, 8.845], [-4.271, -8.22, 8.845], [-1.068, -7.193, 8.845], [2.136, -6.165, 8.845], [-3.204, -11.303, 8.845], [0.0, -10.275, 8.845], [3.204, -9.248, 8.845], [-2.136, -14.385, 8.845], [1.068, -13.358, 8.845], [4.271, -12.33, 8.845], [0.0, -15.413, 7.042], [3.204, -14.385, 7.042], [-4.271, -13.358, 7.042], [-4.271, -3.082, 7.042], [-1.068, -2.055, 7.042], [-8.543, -1.028, 7.042], [-3.204, -6.165, 7.042], [0.0, -5.138, 7.042], [-7.475, -4.11, 7.042], [-2.136, -9.248, 7.042], [1.068, -8.22, 7.042], [-6.407, -7.193, 7.042], [-1.068, -12.33, 7.042], [2.136, -11.303, 7.042], [-5.339, -10.275, 7.042]]}}, {"contact_thickness": "2 layers", "contact_strains": [0.0361, -0.003], "area_A2": 175.55, "weight": 0.487, "values": {"electron_barrier_eV": 0.468, "hole_barrier_eV": 1.637, "work_function_of_slab_underside_eV": 3.835, "vacuum_level_change_on_adding_sheet_eV": 0.23, "rigid_work_of_separation_J_per_m2": 0.328, "spacing_between_outer_planes_A": 3.338}, "largest_force_eV_per_A": 0.039, "structure_from_learned_potential": {"cell_A": [[14.238, 0.0, 0.0], [-7.119, 12.33, 0.0], [0.0, 0.0, 28.829]], "symbols": ["As", "As", "As", "As", "As", "As", "As", "As", "As", "As", "As", "As", "As", "As", "As", "As", "As", "As", "As", "As", "As", "As", "As", "As", "As", "As", "As", "As", "As", "As", "As", "As", "Bi", "Bi", "Bi", "Bi", "Bi", "Bi", "Bi", "Bi", "Bi", "Bi", "Bi", "Bi", "Bi", "Bi", "Bi", "Pd", "Pd", "Pd", "Pd", "Pd", "Pd", "Pd", "Pd", "Pd", "Pd", "Pd", "Pd", "Pd", "Pd", "Pd", "Bi", "Bi", "Bi", "Bi", "Bi", "Bi", "Bi", "Bi", "Bi", "Bi", "Bi", "Bi", "Bi", "Bi", "Bi", "Bi", "Bi", "Bi", "Bi", "Bi", "Bi", "Bi", "Bi", "Bi", "Bi", "Bi", "Bi", "Bi", "Bi", "Bi", "Pd", "Pd", "Pd", "Pd", "Pd", "Pd", "Pd", "Pd", "Pd", "Pd", "Pd", "Pd", "Pd", "Pd", "Pd", "Bi", "Bi", "Bi", "Bi", "Bi", "Bi", "Bi", "Bi", "Bi", "Bi", "Bi", "Bi", "Bi", "Bi", "Bi"], "positions_A": [[11.385, 0.026, 20.252], [13.128, 1.046, 21.69], [9.574, 3.11, 20.248], [11.356, 4.094, 21.667], [7.789, 6.177, 20.354], [9.573, 7.16, 21.765], [6.056, 9.281, 20.324], [7.791, 10.294, 21.768], [14.972, 0.028, 20.396], [16.691, 1.074, 21.829], [13.184, 3.106, 20.318], [14.883, 4.164, 21.775], [11.364, 6.184, 20.357], [13.123, 7.238, 21.742], [9.584, 9.238, 20.431], [11.357, 10.294, 21.797], [18.435, 0.029, 20.426], [20.268, 1.05, 21.731], [16.7, 3.143, 20.455], [18.499, 4.167, 21.793], [14.908, 6.212, 20.377], [16.692, 7.262, 21.727], [13.098, 9.289, 20.354], [14.924, 10.315, 21.67], [22.0, 0.03, 20.278], [23.82, 1.051, 21.613], [20.205, 3.103, 20.349], [22.04, 4.097, 21.68], [18.475, 6.206, 20.38], [20.266, 7.241, 21.73], [16.69, 9.274, 20.278], [18.473, 10.313, 21.647], [-0.075, 0.009, 16.872], [4.857, 0.016, 16.853], [2.426, 2.414, 16.979], [0.109, 4.986, 17.035], [-2.415, 7.343, 17.036], [-4.711, 9.967, 16.97], [9.517, -0.005, 17.078], [7.135, 2.488, 16.951], [4.712, 5.011, 17.036], [2.399, 7.448, 16.862], [0.012, 9.854, 16.938], [11.907, 2.48, 16.94], [9.519, 4.891, 16.867], [7.234, 7.354, 17.033], [4.786, 9.853, 16.935], [2.36, 0.036, 15.266], [7.312, 0.015, 15.271], [4.782, 2.717, 15.288], [2.412, 4.754, 15.303], [-0.115, 7.356, 15.309], [-2.346, 9.646, 15.298], [4.613, 12.331, 15.269], [9.52, 2.24, 15.282], [7.004, 4.978, 15.306], [4.932, 7.37, 15.303], [2.402, 10.096, 15.269], [0.068, 2.662, 15.3], [-2.186, 4.976, 15.311], [9.532, 7.62, 15.308], [7.163, 9.666, 15.299], [-0.063, 0.02, 13.621], [4.845, 0.028, 13.645], [2.422, 2.434, 13.552], [0.102, 4.988, 13.535], [-2.407, 7.354, 13.533], [-4.71, 9.956, 13.567], [9.519, 0.012, 13.426], [7.138, 2.512, 13.585], [4.715, 5.014, 13.524], [2.395, 7.449, 13.669], [0.007, 9.855, 13.589], [11.909, 2.508, 13.595], [9.521, 4.92, 13.678], [7.229, 7.366, 13.533], [4.794, 9.848, 13.586], [11.865, 0.0, 10.392], [2.373, 0.0, 10.392], [0.0, 2.466, 10.392], [-2.373, 4.932, 10.392], [9.492, 7.398, 10.392], [7.119, 9.864, 10.392], [7.119, 0.0, 10.392], [4.746, 2.466, 10.392], [2.373, 4.932, 10.392], [0.0, 7.398, 10.392], [-2.373, 9.864, 10.392], [9.492, 2.466, 10.392], [7.119, 4.932, 10.392], [4.746, 7.398, 10.392], [2.373, 9.864, 10.392], [0.0, 0.0, 8.681], [4.746, 0.0, 8.681], [2.373, 2.466, 8.681], [0.0, 4.932, 8.681], [-2.373, 7.398, 8.681], [-4.746, 9.864, 8.681], [9.492, 0.0, 8.681], [7.119, 2.466, 8.681], [4.746, 4.932, 8.681], [2.373, 7.398, 8.681], [0.0, 9.864, 8.681], [11.865, 2.466, 8.681], [9.492, 4.932, 8.681], [7.119, 7.398, 8.681], [4.746, 9.864, 8.681], [11.865, 0.0, 7.0], [2.373, 0.0, 7.0], [0.0, 2.466, 7.0], [-2.373, 4.932, 7.0], [9.492, 7.398, 7.0], [7.119, 9.864, 7.0], [7.119, 0.0, 7.0], [4.746, 2.466, 7.0], [2.373, 4.932, 7.0], [0.0, 7.398, 7.0], [-2.373, 9.864, 7.0], [9.492, 2.466, 7.0], [7.119, 4.932, 7.0], [4.746, 7.398, 7.0], [2.373, 9.864, 7.0]]}, "structure_after_dft": {"cell_A": [[14.238, 0.0, 0.0], [-7.119, 12.33, 0.0], [0.0, 0.0, 28.829]], "symbols": ["As", "As", "As", "As", "As", "As", "As", "As", "As", "As", "As", "As", "As", "As", "As", "As", "As", "As", "As", "As", "As", "As", "As", "As", "As", "As", "As", "As", "As", "As", "As", "As", "Bi", "Bi", "Bi", "Bi", "Bi", "Bi", "Bi", "Bi", "Bi", "Bi", "Bi", "Bi", "Bi", "Bi", "Bi", "Pd", "Pd", "Pd", "Pd", "Pd", "Pd", "Pd", "Pd", "Pd", "Pd", "Pd", "Pd", "Pd", "Pd", "Pd", "Bi", "Bi", "Bi", "Bi", "Bi", "Bi", "Bi", "Bi", "Bi", "Bi", "Bi", "Bi", "Bi", "Bi", "Bi", "Bi", "Bi", "Bi", "Bi", "Bi", "Bi", "Bi", "Bi", "Bi", "Bi", "Bi", "Bi", "Bi", "Bi", "Bi", "Pd", "Pd", "Pd", "Pd", "Pd", "Pd", "Pd", "Pd", "Pd", "Pd", "Pd", "Pd", "Pd", "Pd", "Pd", "Bi", "Bi", "Bi", "Bi", "Bi", "Bi", "Bi", "Bi", "Bi", "Bi", "Bi", "Bi", "Bi", "Bi", "Bi"], "positions_A": [[11.442, 0.044, 20.109], [13.123, 1.061, 21.635], [9.587, 3.108, 20.1], [11.338, 4.074, 21.564], [7.808, 6.196, 20.252], [9.585, 7.159, 21.674], [6.088, 9.282, 20.235], [7.788, 10.3, 21.712], [14.989, 0.054, 20.38], [16.717, 1.087, 21.812], [13.203, 3.118, 20.262], [14.891, 4.194, 21.719], [11.358, 6.176, 20.262], [13.128, 7.235, 21.624], [9.59, 9.265, 20.378], [11.391, 10.303, 21.71], [18.429, 0.05, 20.366], [20.287, 1.07, 21.621], [16.71, 3.144, 20.426], [18.523, 4.2, 21.723], [14.93, 6.212, 20.285], [16.692, 7.314, 21.621], [13.082, 9.276, 20.224], [14.933, 10.328, 21.48], [21.965, 0.049, 20.099], [23.819, 1.023, 21.422], [20.2, 3.13, 20.248], [22.066, 4.09, 21.545], [18.48, 6.228, 20.307], [20.289, 7.245, 21.64], [16.704, 9.278, 20.108], [18.471, 10.326, 21.492], [-0.204, 0.001, 16.936], [4.858, -0.01, 16.76], [2.418, 2.311, 16.958], [0.131, 4.892, 16.967], [-2.559, 7.289, 16.95], [-4.698, 10.124, 16.97], [9.56, -0.139, 17.136], [7.154, 2.439, 16.88], [4.62, 5.02, 17.019], [2.33, 7.383, 16.778], [-0.012, 9.794, 16.876], [11.826, 2.469, 16.9], [9.438, 4.836, 16.799], [7.298, 7.422, 16.904], [4.772, 9.773, 16.88], [2.075, 0.044, 15.195], [7.442, -0.087, 15.227], [4.757, 2.812, 15.231], [2.385, 4.564, 15.206], [-0.291, 7.31, 15.233], [-2.359, 9.572, 15.213], [4.58, 12.27, 15.206], [9.511, 1.954, 15.25], [6.819, 5.0, 15.26], [4.971, 7.329, 15.221], [2.406, 10.152, 15.183], [0.062, 2.505, 15.225], [-2.122, 4.945, 15.253], [9.5, 7.943, 15.188], [7.214, 9.912, 15.196], [-0.191, 0.034, 13.466], [4.836, 0.034, 13.688], [2.415, 2.329, 13.442], [0.094, 4.917, 13.473], [-2.516, 7.307, 13.451], [-4.695, 10.1, 13.39], [9.526, -0.065, 13.255], [7.165, 2.482, 13.59], [4.662, 5.016, 13.404], [2.33, 7.384, 13.685], [-0.008, 9.808, 13.528], [11.812, 2.506, 13.564], [9.445, 4.93, 13.75], [7.261, 7.418, 13.506], [4.76, 9.784, 13.512], [11.865, 0.0, 10.533], [2.373, 0.0, 10.533], [0.0, 2.466, 10.533], [-2.373, 4.932, 10.533], [9.492, 7.398, 10.533], [7.119, 9.864, 10.533], [7.119, 0.0, 10.533], [4.746, 2.466, 10.533], [2.373, 4.932, 10.533], [0.0, 7.398, 10.533], [-2.373, 9.864, 10.533], [9.492, 2.466, 10.533], [7.119, 4.932, 10.533], [4.746, 7.398, 10.533], [2.373, 9.864, 10.533], [0.0, 0.0, 8.822], [4.746, 0.0, 8.822], [2.373, 2.466, 8.822], [0.0, 4.932, 8.822], [-2.373, 7.398, 8.822], [-4.746, 9.864, 8.822], [9.492, 0.0, 8.822], [7.119, 2.466, 8.822], [4.746, 4.932, 8.822], [2.373, 7.398, 8.822], [0.0, 9.864, 8.822], [11.865, 2.466, 8.822], [9.492, 4.932, 8.822], [7.119, 7.398, 8.822], [4.746, 9.864, 8.822], [11.865, 0.0, 7.12], [2.373, 0.0, 7.12], [0.0, 2.466, 7.12], [-2.373, 4.932, 7.12], [9.492, 7.398, 7.12], [7.119, 9.864, 7.12], [7.119, 0.0, 7.12], [4.746, 2.466, 7.12], [2.373, 4.932, 7.12], [0.0, 7.398, 7.12], [-2.373, 9.864, 7.12], [9.492, 2.466, 7.12], [7.119, 4.932, 7.12], [4.746, 7.398, 7.12], [2.373, 9.864, 7.12]]}}], "notes_on_the_results": {"notes": ["in the second cell, the contact's top layer has distorted, by up to 0.55 Å, as in a charge density wave that fits this cell or by the sheet's pull, while the slab's bottom was held flat, so the barriers and the step in the vacuum level include any change that this makes in the contact"]}, "run_times": ["starting structure from the learned potential PET-MAD, 2 runs (120 to 122 atoms): 52 to 82 s each on 16 vCPUs (AMD EPYC).", "r²SCAN+rVV10 relaxation in our DFT code, 2 runs (120 to 122 atoms): 1,411 to 1,636 s each on 60 vCPUs (Intel Xeon).", "r²SCAN+rVV10 single point in our DFT code, 2 runs (120 to 122 atoms): 198 to 473 s each on 60 vCPUs (AMD EPYC, Intel Xeon).", "r²SCAN+rVV10 single points on the whole and its two parts in our DFT code (120 atoms): 390 s on 60 vCPUs (Intel Xeon).", "r²SCAN+rVV10 single points on the whole and its two parts in our DFT code (122 atoms): 361 s on 60 vCPUs (AMD EPYC)."]}